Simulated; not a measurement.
{"material": "Hf0.5Zr0.5O2 with Gd on 12.5% of the cation sites and Ta on 12.5% of the cation sites, stress-free", "series": ["Hf0.5Zr0.5O2 with 4 X on cation sites and 4 Ta on cation sites, in a cell of 32 formula units, stress-free: the element X changes", "Hf0.5Zr0.5O2 with n Gd on cation sites and n Ta on cation sites, in a cell of 32 formula units, stress-free: the number n changes", "Fluorite oxides with 4 Gd on cation sites and 4 Ta on cation sites, in a cell of 32 formula units, stress-free: the host changes"], "method": "Plane-wave PAW DFT in our DFT code, with static nuclei, in a neutral periodic cell of 32 formula units, Hf12Zr12Gd4Ta4O64. Structures were searched with the learned potential PET-MAD, which also proposed the steps, and relaxed on r²SCAN+rVV10's forces at the k-point (¼, ¼, ¼). Values in r²SCAN, PBEsol and LDA are each relaxed again in that functional, on its own lattice, and HSE06's are single points on the r²SCAN+rVV10 structures. Energies, gaps and charges are taken on four k-points that include Γ, after a search for lower electronic states, which also tries spin in the main method, and in the others if the gap is narrow. A gap is between the last filled and the first empty level there, a defect's included. The smooth cutoff is centred at 570 eV, or 510 eV in HSE06. The cell's edges are free and its angles held, but for the monoclinic phase's own. The polar phase's long axis is a, its polar and spacer layers alternate along b, and its polar axis is c. Space groups are those of the pure oxides. Each phase was tested for a plateau by relaxing its atoms further, towards 0.001 eV/Å, and then its cell if they moved, and any fall of over 0.5 meV per formula unit was kept. The cations are in one fixed quasi-random arrangement. The 4f shell of Gd is held in the core. Coordinations are Hoppe's effective ones, with their weighted bond lengths. The search for the tetragonal phase leans against forms in which Hf and Zr lose their eighth bond, and of two searches for a sevenfold phase, one that keeps it whole is preferred to one that half collapses. Two cells' levels are lined up by the mean electrostatic potential at their O atoms. There is no vibrational, surface or interface energy.", "known_errors": ["The checks against measurements give mean differences, for r²SCAN+rVV10 unless another method is named. Our marks were set beforehand. A value's is in brackets, and changes between compositions or stresses have to be within 50% of their size, with 80% going the right way.", "The polar phase's lattice constants, against measured ones of HfO2 with Ce, Y or Zr and of ZrO2: 0.6% off on 16 values (mark 1%). This met our marks.", "The HSE06 gap, against a film of Hf0.5Zr0.5O2: 6% too high on 1 value (mark 10%). This met our marks.", "The tetragonal phase's energy over the monoclinic's at 0 K, against the heats of that change in hot HfO2 and ZrO2: 28% too high on 2 values (mark 30%); the change is 98% off. This missed our marks.", "Whether the dopants with which one lab found a high remanent polarisation (Y, La, Sr, Ba, Nd, Sm and Er) favour polar over monoclinic HfO2, at 6.25%, more than those with a low one (Al, Ga, In, Mg, Co and Ni): 42 of 42 pairs go the right way. This met our marks. The order within either group wasn't tested.", "Which way HfO2's phases move with more Y, Sr, Ba, Mg or Ce, against experiment: 5 of 6 go the right way. This met our marks. The wrong one is Mg's.", "Other dopants weren't checked, nor the effects of vacancies or strain.", "VASP's r²SCAN+rVV10 differs by 6% on 23 energies (of 36 meV per formula unit on average).", "In undoped crystals, on 33 energies (of 47 meV per formula unit on average), the differences from the RPA are 6% for r²SCAN+rVV10, 33% for r²SCAN, 13% for PBEsol, 35% for LDA and 50% for HSE06.", "A doped cell's stress-free phases are searched twice, the second time harder. So a lower form may remain.", "Another quasi-random arrangement of the dopants changed 84 energies between phases by 24% on average, and 28 meV per formula unit at most."], "energy_over_the_polar_phase_meV_per_formula_unit": {"monoclinic (P2₁/c)": {"r²SCAN+rVV10": -16.4, "r²SCAN": -31.4, "PBEsol": -34.9, "LDA": -23.1, "HSE06": -39.6, "methods_agree_on_the_sign": "yes"}, "antipolar orthorhombic (Pbca)": {"r²SCAN+rVV10": -13.4, "r²SCAN": -8.7, "PBEsol": -10.6, "LDA": -13.1, "HSE06": -5.9, "methods_agree_on_the_sign": "yes"}, "tetragonal (P4₂/nmc)": {"r²SCAN+rVV10": -5.9, "r²SCAN": -5.0, "PBEsol": -3.4, "LDA": -10.4, "HSE06": -6.8, "methods_agree_on_the_sign": "yes"}}, "lowest_of_these": {"r²SCAN+rVV10": "monoclinic", "r²SCAN": "monoclinic", "PBEsol": "monoclinic", "LDA": "monoclinic", "HSE06": "monoclinic"}, "r²SCAN+rVV10_over_the_polar_phase_in_two_other_quasi_random_arrangements_searched_once_meV_per_formula_unit": [{"monoclinic": -30.6, "antipolar": -14.1, "tetragonal": 8.7}, {"monoclinic": -28.5, "antipolar": -15.3, "tetragonal": 4.5, "Pbcn": 8.1}], "changes": {"from": "Hf0.5Zr0.5O2, stress-free", "the monoclinic (P2₁/c) phase's energy over the polar phase's, in meV per formula unit": {"r²SCAN+rVV10": 22.5, "r²SCAN": 24.3, "PBEsol": 21.5, "LDA": 21.1, "HSE06": 26.0, "methods_agree_on_the_sign": "yes"}, "the antipolar orthorhombic (Pbca) phase's energy over the polar phase's, in meV per formula unit": {"r²SCAN+rVV10": 3.4, "r²SCAN": 4.3, "PBEsol": 3.4, "LDA": 2.8, "HSE06": 4.6, "methods_agree_on_the_sign": "yes"}, "the tetragonal (P4₂/nmc) phase's energy over the polar phase's, in meV per formula unit": {"r²SCAN+rVV10": -59.8, "r²SCAN": -61.4, "PBEsol": -53.9, "LDA": -49.6, "HSE06": -61.0, "methods_agree_on_the_sign": "yes"}, "the polar phase's gap, in eV": {"r²SCAN+rVV10": -0.51, "r²SCAN": -0.49, "PBEsol": -0.46, "LDA": -0.49, "HSE06": -0.53, "methods_agree_on_the_sign": "yes"}, "the polar phase's last filled and first empty levels, in eV": {"HSE06": [0.05, -0.48]}}, "phases": {"polar orthorhombic (Pca2₁)": {"search": "PET-MAD relaxed 51 starts, of which 51 kept this phase, and r²SCAN+rVV10 refined 2.", "r²SCAN+rVV10": {"a_b_c_A": [5.271, 5.071, 5.094], "volume_per_cation_site_A3": 34.04, "by_element": {"Gd": {"coordination": 6.7, "bond_A": 2.286, "bader_charge_e": 2.2}, "Hf": {"coordination": 6.7, "bond_A": 2.135, "bader_charge_e": 2.73}, "Zr": {"coordination": 6.7, "bond_A": 2.147, "bader_charge_e": 2.69}, "Ta": {"coordination": 6.4, "bond_A": 2.038, "bader_charge_e": 3.03}, "O": {"coordination": 3.3, "bond_A": 2.133, "bader_charge_e": -1.34}}, "mean_anion_shifts_from_fluorite_A": {"tetragonal_along_a": 0.356, "polar_along_c": 0.286, "antipolar_along_c": 0.279}, "rms_shift_from_the_pure_phase_A": 0.11}, "r²SCAN": {"a_b_c_A": [5.291, 5.083, 5.111]}, "PBEsol": {"a_b_c_A": [5.262, 5.065, 5.087]}, "LDA": {"a_b_c_A": [5.214, 5.027, 5.044]}, "gap_eV": {"r²SCAN+rVV10": 4.07, "r²SCAN": 4.09, "PBEsol": 3.57, "LDA": 3.56, "HSE06": 5.19}}, "monoclinic (P2₁/c)": {"search": "PET-MAD relaxed 51 starts, of which 51 kept this phase, and r²SCAN+rVV10 refined 2.", "r²SCAN+rVV10": {"a_b_c_A": [5.274, 5.125, 5.246], "angles_deg": [90.0, 90.0, 98.9], "volume_per_cation_site_A3": 35.02, "by_element": {"Gd": {"coordination": 6.7, "bond_A": 2.275, "bader_charge_e": 2.19}, "Hf": {"coordination": 6.7, "bond_A": 2.132, "bader_charge_e": 2.72}, "Zr": {"coordination": 6.7, "bond_A": 2.142, "bader_charge_e": 2.68}, "Ta": {"coordination": 6.5, "bond_A": 2.044, "bader_charge_e": 3.03}, "O": {"coordination": 3.3, "bond_A": 2.133, "bader_charge_e": -1.34}}}, "r²SCAN": {"a_b_c_A": [5.327, 5.155, 5.239], "angles_deg": [90.0, 90.0, 99.2]}, "PBEsol": {"a_b_c_A": [5.295, 5.133, 5.228], "angles_deg": [90.0, 90.0, 99.4]}, "LDA": {"a_b_c_A": [5.23, 5.084, 5.196], "angles_deg": [90.0, 90.0, 99.3]}, "gap_eV": {"r²SCAN+rVV10": 3.93, "r²SCAN": 3.9, "PBEsol": 3.39, "LDA": 3.4, "HSE06": 5.03}, "last_filled_and_first_empty_levels'_shifts_from_the_polar_phase_eV": {"HSE06": [-0.02, -0.19]}}, "antipolar orthorhombic (Pbca)": {"search": "PET-MAD relaxed 51 starts, of which 51 kept this phase, and r²SCAN+rVV10 refined 2.", "r²SCAN+rVV10": {"a_b_c_A": [5.256, 5.041, 5.097], "volume_per_cation_site_A3": 33.76, "by_element": {"Gd": {"coordination": 6.8, "bond_A": 2.285, "bader_charge_e": 2.2}, "Hf": {"coordination": 6.8, "bond_A": 2.139, "bader_charge_e": 2.73}, "Zr": {"coordination": 6.8, "bond_A": 2.15, "bader_charge_e": 2.69}, "Ta": {"coordination": 6.6, "bond_A": 2.048, "bader_charge_e": 3.03}, "O": {"coordination": 3.3, "bond_A": 2.137, "bader_charge_e": -1.34}}}, "r²SCAN": {"a_b_c_A": [5.266, 5.056, 5.113]}, "PBEsol": {"a_b_c_A": [5.248, 5.035, 5.09]}, "LDA": {"a_b_c_A": [5.208, 4.996, 5.046]}, "gap_eV": {"r²SCAN+rVV10": 3.91, "r²SCAN": 3.92, "PBEsol": 3.43, "LDA": 3.41, "HSE06": 5.03}, "last_filled_and_first_empty_levels'_shifts_from_the_polar_phase_eV": {"HSE06": [0.0, -0.16]}}, "tetragonal (P4₂/nmc)": {"search": "PET-MAD relaxed 51 starts, of which 51 kept this phase, and r²SCAN+rVV10 refined 2.", "r²SCAN+rVV10": {"a_b_c_A": [5.119, 5.196, 5.108], "volume_per_cation_site_A3": 33.97, "by_element": {"Gd": {"coordination": 7.8, "bond_A": 2.343, "bader_charge_e": 2.23}, "Hf": {"coordination": 6.8, "bond_A": 2.148, "bader_charge_e": 2.74}, "Zr": {"coordination": 6.6, "bond_A": 2.149, "bader_charge_e": 2.7}, "Ta": {"coordination": 4.9, "bond_A": 1.951, "bader_charge_e": 3.0}, "O": {"coordination": 3.1, "bond_A": 2.134, "bader_charge_e": -1.35}}, "rms_shift_from_the_pure_phase_A": 0.22, "share_of_Hf_and_Zr_with_eight_bonds_of_those_that_vacancies_allow": 0.79}, "r²SCAN": {"a_b_c_A": [5.13, 5.223, 5.12]}, "PBEsol": {"a_b_c_A": [5.111, 5.179, 5.1]}, "LDA": {"a_b_c_A": [5.071, 5.121, 5.06]}, "gap_eV": {"r²SCAN+rVV10": 4.31, "r²SCAN": 4.34, "PBEsol": 3.78, "LDA": 3.74, "HSE06": 5.45}, "last_filled_and_first_empty_levels'_shifts_from_the_polar_phase_eV": {"HSE06": [-0.1, 0.16]}}, "non-polar orthorhombic (Pbcn)": {"search": "PET-MAD relaxed 51 starts, of which 49 kept this phase, and r²SCAN+rVV10 refined 2.", "not_found": "In r²SCAN+rVV10 it relaxed to a structure nearer to the tetragonal phase. It ended 0.25 Å rms from the pure tetragonal phase, with 0 atoms over 0.7 Å from its sites, and 27% of the way to the polar phase. That end lies at +17.7 meV per formula unit from the polar phase."}}, "r²SCAN+rVV10_structure_of_the_polar_phase": {"cell_A": [[10.543, 0.0, 0.0], [0.0, 10.142, 0.0], [0.0, 0.0, 10.189]], "fractional_positions": {"Gd": "0.0110 0.0061 0.0029; 0.4891 0.2428 0.2521; 0.5143 0.5044 0.5007; 0.7600 0.7469 0.9961", "Hf": "0.0188 0.0067 0.5017; 0.9873 0.2412 0.7515; 0.0163 0.5057 0.5010; 0.9839 0.7406 0.2544; 0.2672 0.2364 0.5007; 0.2650 0.7417 0.5018; 0.4826 0.2411 0.7489; 0.5145 0.5081 0.9996; 0.4860 0.7411 0.2496; 0.7357 0.0125 0.7486; 0.7650 0.2449 0.9990; 0.7679 0.2369 0.4977", "Zr": "0.9883 0.2432 0.2544; 0.0124 0.5075 0.0003; 0.9834 0.7411 0.7468; 0.2366 0.0080 0.2485; 0.2352 0.0099 0.7498; 0.2641 0.2395 0.9978; 0.2328 0.5078 0.7547; 0.2660 0.7429 0.0009; 0.5178 0.0146 0.9974; 0.5150 0.0058 0.4975; 0.7373 0.0100 0.2500; 0.7667 0.7406 0.4987", "Ta": "0.2310 0.5101 0.2499; 0.4813 0.7436 0.7512; 0.7340 0.5117 0.2456; 0.7338 0.5066 0.7502", "O": "0.1364 0.1539 0.1327; 0.1185 0.1413 0.3781; 0.1325 0.1434 0.6253; 0.1240 0.1524 0.8702; 0.0673 0.4179 0.1897; 0.1868 0.4090 0.4211; 0.0667 0.4080 0.6778; 0.1820 0.4118 0.9333; 0.1394 0.6396 0.1301; 0.1148 0.6400 0.3762; 0.1362 0.6401 0.6237; 0.1144 0.6416 0.8767; 0.0779 0.9009 0.1928; 0.1855 0.9074 0.4377; 0.0694 0.9093 0.6791; 0.1978 0.9091 0.9267; 0.3764 0.1031 0.1197; 0.3649 0.0910 0.3805; 0.3836 0.1031 0.6269; 0.3712 0.1078 0.8723; 0.3090 0.3591 0.1801; 0.4319 0.3191 0.4497; 0.3165 0.3419 0.6828; 0.4328 0.3423 0.9328; 0.3838 0.6028 0.1276; 0.3538 0.6059 0.3691; 0.3865 0.6179 0.6361; 0.3649 0.6097 0.8769; 0.3251 0.8401 0.1765; 0.4369 0.8307 0.4316; 0.3215 0.8390 0.6835; 0.4431 0.8357 0.9197; 0.6396 0.1385 0.1188; 0.6273 0.1356 0.3814; 0.6331 0.1416 0.6264; 0.6149 0.1584 0.8745; 0.5802 0.4184 0.1711; 0.6925 0.4006 0.4073; 0.5765 0.4085 0.6973; 0.6897 0.4188 0.9267; 0.6311 0.6391 0.1316; 0.6264 0.6459 0.3692; 0.6426 0.6435 0.6359; 0.6040 0.6384 0.8659; 0.5724 0.9041 0.1744; 0.6830 0.9059 0.4316; 0.5642 0.8969 0.6812; 0.6818 0.9299 0.9207; 0.8783 0.1231 0.1327; 0.8717 0.1029 0.3790; 0.8862 0.1114 0.6251; 0.8589 0.1172 0.8689; 0.8190 0.3568 0.1788; 0.9365 0.3362 0.4372; 0.8144 0.3502 0.6817; 0.9380 0.3367 0.9339; 0.8828 0.6031 0.1313; 0.8650 0.5982 0.3727; 0.8808 0.6003 0.6224; 0.8645 0.5881 0.8646; 0.8306 0.8500 0.1870; 0.9375 0.8334 0.4357; 0.8170 0.8448 0.6777; 0.9406 0.8264 0.9169"}}, "run_times": ["one phase's search with PET-MAD, and its r²SCAN+rVV10 relaxations in our DFT code, 3 runs (96 atoms): 274 to 429 s each on 4 vCPUs (AMD EPYC).", "one phase's search with PET-MAD, and its r²SCAN+rVV10 relaxations in our DFT code, 17 runs (96 atoms): 192 to 825 s each on 8 vCPUs (AMD EPYC).", "tighter r²SCAN+rVV10 relaxations of the phases in our DFT code, 13 runs (96 atoms): 58 to 1,099 s each on 8 vCPUs (AMD EPYC, Intel Xeon).", "r²SCAN+rVV10 single points in our DFT code, with a search for lower electronic states and Bader charges (96 atoms): 1,206 s on 16 vCPUs (AMD EPYC).", "the phases, bands and saddle relaxed again in r²SCAN, in our DFT code, with steps from PET-MAD (96 atoms): 1,991 s on 8 vCPUs (Intel Xeon).", "tighter r²SCAN relaxations of the phases in our DFT code (96 atoms): 320 s on 8 vCPUs (Intel Xeon).", "r²SCAN single points in our DFT code, with a search for lower electronic states (96 atoms): 428 s on 16 vCPUs (AMD EPYC).", "the phases, bands and saddle relaxed again in PBEsol, in our DFT code, with steps from PET-MAD (96 atoms): 1,971 s on 8 vCPUs (AMD EPYC).", "tighter PBEsol relaxations of the phases in our DFT code (96 atoms): 254 s on 8 vCPUs (Intel Xeon).", "PBEsol single points in our DFT code, with a search for lower electronic states (96 atoms): 224 s on 16 vCPUs (AMD EPYC).", "the phases, bands and saddle relaxed again in LDA, in our DFT code, with steps from PET-MAD (96 atoms): 3,138 s on 8 vCPUs (AMD EPYC).", "tighter LDA relaxations of the phases in our DFT code (96 atoms): 174 s on 8 vCPUs (AMD EPYC).", "LDA single points in our DFT code, with a search for lower electronic states (96 atoms): 266 s on 16 vCPUs (AMD EPYC).", "HSE06 single points in our DFT code, with a search for lower electronic states (96 atoms): 69 s on one H200.", "r²SCAN+rVV10 single points in our DFT code, with a search for lower electronic states, 3 runs (96 atoms): 90 to 153 s each on 16 vCPUs (AMD EPYC).", "HSE06 single points in our DFT code, with a search for lower electronic states, 2 runs (96 atoms): 62 to 85 s each on one H100."]}